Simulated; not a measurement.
{"subject": "A step of wet etching: the Si–O bond of Si(CH₃)(OH)₂–OSiH₃, attacked in water by HF with HCl, with 3 further water molecules", "context": "The cluster is a free molecule that stands for one site of a low-k organosilicate, with no lattice to hold it. The etchant is met in HF–HCl cleans. Clusters and etchants are crossed systematically, so this needn't be a workable etch, and one step's rate isn't a film's etch rate.", "cluster_smiles": "C[Si:1](O)(O)[O:2][SiH3]", "etchant_smiles": "[FH:3].Cl", "numbered_atoms": "1 is the centre, 2 leaves it, and 3 or an atom like it attacks. Protons on N, O, S and halogens are free to move, so the names are of the starting forms.", "total_charge": 0, "method": {"search": "A learned potential (OrbMol-v2), with a correction for the solvent that we fitted to DFT, searched at random for the complexes, intermediates and saddles, with protons passing directly or by way of the other molecules. It kept only paths on which the named etchant breaks the named bond, though a water may bind the centre too, and which leave the cluster's other bonds whole. So an attack by another of the molecules, on another bond or on a capping group may be faster. Most of that search ran on a quicker network that we taught to copy the potential, which then refined the lowest. All structures are closed shells, so no path by way of radicals, or of the solid's own electrons and holes, was searched.", "structures_and_vibrations": "B3LYP-D4 in PySCF, in a C-PCM continuum of water with SMD's radii (but at least 2 Å for metals), then converged the lowest candidates, followed each saddle downhill to both its ends by relaxations in short steps, and gave the vibrations, by differences of its forces. Its basis is def2-SVP on H to F, and def2-TZVP on heavier atoms without the main groups' f functions, with diffuse functions on N, chalcogens and halogens. Every structure, vibration and energy here is from DFT or beyond. ", "energies": "Final energies are single points by PySCF, in the def2-TZVPD basis with density fitting, in SMD's continuum of water at 25 °C, with SMD18's radii for Br and I and at least 2 Å for each metal. Elements past Kr have def2's scalar-relativistic core potentials, and there is no other relativity, no spin–orbit coupling and no counterpoise correction. The second continuum is C-PCM, with 1.2 times the van der Waals radii (1.32 Å for H, and at least 2.4 Å for metals) and no surface tensions. The values in a vacuum are on the same structures. There most ions with two or more negative charges don't bind their last electrons, which only the basis holds in. CCSD(T) is a composite estimate of its basis limit in a vacuum, with ωB97M-V's solvation energy added: Hartree–Fock in quadruple zeta, MP2's correlation extrapolated from triple and quadruple zeta (both by PySCF), and Psi4's DLPNO-CCSD(T) less its local MP2 in triple zeta, with its normal cut-offs, but for a tight one on pairs and looser ones on triples. The bases are jun-cc-pV(n+d)Z for H, B to F and Al to Cl, cc-pwCVnZ for the d block, and aug-cc-pwCVnZ less its highest diffuse shell for the heavier p block, with core potentials from Cu on. The d block's outer cores and the heavier p block's d shells are correlated, and other cores are frozen. On 14 small reactions of ours, the local approximation was 0.014 eV (0.6% of their mean size) from canonical CCSD(T) on average, and at most 0.04 eV (3%), and bound every complex a little too weakly.", "charges_and_bond_orders": "Charges, Wiberg's bond orders (both in intrinsic atomic orbitals) and frontier levels are ωB97M-V's in SMD. Atoms are numbered by their lines in that point's own structure, and angles are in degrees.", "free_energies": "A free energy adds to each method's energy the zero-point and thermal terms of a rigid rotor and harmonic oscillator, with Grimme's free-rotor entropy for soft modes, at 1 mol/L. Each state is the lowest arrangement that was found for it, with no symmetry number or entropy of conformers, so values are for one bond. Changes of conformer and of hydrogen bonds, the moves of protons away from an intermediate's centre or within the reactants' and products' complexes, and a metal's uptake of water are all taken to be fast.", "barriers_and_rates": "The barrier is the largest rise in free energy along the path, from the separate reactants, their complex, or any intermediate that is reached before that rise's top. B3LYP-D4, with estimated thermal terms, judges which minima off the path are so reached. But where such a minimum seemed deep enough to raise the barrier, and its way in lay within about 30 kJ/mol of that top, ωB97M-V at 25 °C settles it for all methods. Every method's barrier is along the path that is lowest by ωB97M-V, which needn't be its own lowest. Rates are Eyring's, with no tunnelling or recrossing. The continuum is that of pure water at 25 °C at every temperature, which is a rough stand-in for a hot or concentrated bath, and its own entropy is counted in the energy. Bringing molecules together costs a gas's entropy here, so a barrier from the separate reactants probably grows too fast with temperature, by roughly 15 kJ/mol in 100 K, and these rates give no reliable activation energy."}, "known_errors": "These calculations missed their check against measurements, in every method. On 31 measured rates of molecules in water, ωB97M-V's barriers are 13 kJ/mol (17%) off on average, which is over a hundredfold in rate. It orders 49 of 53 clearly different pairs of molecules' rates rightly, but its differences are about as far off as the measured ones are large. Against 19 etch rates of Si, Ge and their compounds, each taken as one site's barrier, it's 27 kJ/mol (30%) off, and orders only 16 of 21 clear pairs rightly, so it doesn't predict selectivities. Its 22 activation energies are 30 kJ/mol (51%) too low on average. No molecule tested an oxidation, fluoride's attack on Si, or any bond of Si or Ge but Si–O, and nothing tested HfO₂, ZrO₂, a low-k film or any III–V compound but AlN. For Si–O bonds, ωB97M-V's barriers are 13 kJ/mol (19%) too high on average for four methylsiloxanes with H₃O⁺ and OH⁻, but 30 (30%) too low against six etch rates of silica. In our own tests, three new searches in place of the one, with an earlier and less thorough way of following them up, moved 102 barriers by 4 kJ/mol (6%) on average, 13 of them by over 10, and by at most 26. Converging and vibrating the structures again in a triple-zeta basis on every atom moved 21 smaller cases' barriers by 1.2 kJ/mol (1.4%) on average, and by at most 4. The forces leave out the grid's response. Adding it, on a finer grid, moved 34 structures' free energies by 0.3 kJ/mol on average (0.4% of a typical barrier), and by at most 3.", "separate_reactants": {"about": "The zero of every level is the cluster alone at 1 mol/L, and the etchant together with its waters at 1 mol/L, each in the continuum. That leaves out the coming together of Cl⁻, H₃O⁺ and HF from a dilute bath, whose free energy is +45 kJ/mol by ωB97M-V at 1 mol/L, from three waters round each.", "cluster": {"centre": "Si2", "centre's_charge": 1.86, "centre's_neighbours": [{"atoms": "Si2–O5", "group": "O(Si), which leaves", "length_ang": 1.635, "bond_order": 0.72, "charge": -1.02, "hydrogen_bonds_accepted": 0}, {"atoms": "Si2–C1", "group": "CH₃", "length_ang": 1.839, "bond_order": 0.8, "charge": -0.94, "angle_from_the_leaving_atom": 112}, {"atoms": "Si2–O3", "group": "OH", "length_ang": 1.648, "bond_order": 0.75, "charge": -0.91, "hydrogen_bonds_accepted": 0, "angle_from_the_leaving_atom": 110}, {"atoms": "Si2–O4", "group": "OH", "length_ang": 1.653, "bond_order": 0.74, "charge": -0.92, "hydrogen_bonds_accepted": 0, "angle_from_the_leaving_atom": 104}], "highest_filled_eV": -10.98, "lowest_empty_eV": 0.73}, "etchant_with_its_waters": {"molecules": "Cl⁻ + HF + H₃O⁺ + 2 H₂O", "highest_filled_eV": -9.801, "imaginary_modes_counted_as_real_per_cm": ["38i"]}}, "mechanism": "associative: the centre takes a new group, and the bond breaks afterwards", "lowest_path_found": [{"point": "the reactants' complex", "molecules": "Si₂CH₈O₃ + HF + Cl⁻ + H₃O⁺ + 2 H₂O", "free_energy_at_25_C_kJ_per_mol": {"ωB97M-V": 14.3, "PBE0-D3(BJ)": 8.6, "r²SCAN-D4": 11.1, "LC-ωPBE-D3(BJ)": 14.3, "ωB97M-V in C-PCM": 11.5}, "energy_without_thermal_terms_by_ωB97M-V_kJ_per_mol": -45.5, "centre": "Si2", "centre's_charge": 1.86, "centre's_neighbours": [{"atoms": "Si2–O5", "group": "O(Si), which leaves", "length_ang": 1.627, "bond_order": 0.74, "charge": -1.01, "hydrogen_bonds_accepted": 0}, {"atoms": "Si2–C1", "group": "CH₃", "length_ang": 1.838, "bond_order": 0.81, "charge": -0.94, "angle_from_the_leaving_atom": 112}, {"atoms": "Si2–O3", "group": "OH", "length_ang": 1.643, "bond_order": 0.74, "charge": -0.89, "hydrogen_bonds_accepted": 1, "angle_from_the_leaving_atom": 106}, {"atoms": "Si2–O4", "group": "OH", "length_ang": 1.666, "bond_order": 0.69, "charge": -0.86, "hydrogen_bonds_accepted": 1, "angle_from_the_leaving_atom": 108}], "imaginary_modes_counted_as_real_per_cm": ["8i"]}, {"point": "saddle 1", "what": "Between the two ends of its descents, Si2–F7 forms, H16 moves from O9 to O4 and H25 moves from F7 to O10.", "unstable_mode_per_cm": "260i", "that_mode_mostly_changes": ["F7–H25", "Si2–F7", "O10–H25"], "free_energy_at_25_C_kJ_per_mol": {"ωB97M-V": 57.8, "PBE0-D3(BJ)": 64.7, "r²SCAN-D4": 59.4, "LC-ωPBE-D3(BJ)": 63.7, "ωB97M-V in C-PCM": 59.8}, "energy_without_thermal_terms_by_ωB97M-V_kJ_per_mol": -5.3, "centre": "Si2", "centre's_charge": 1.81, "centre's_neighbours": [{"atoms": "Si2–O5", "group": "O(Si), which leaves", "length_ang": 1.631, "bond_order": 0.74, "charge": -1.01, "hydrogen_bonds_accepted": 0}, {"atoms": "Si2–C1", "group": "CH₃", "length_ang": 1.845, "bond_order": 0.83, "charge": -0.92, "angle_from_the_leaving_atom": 120}, {"atoms": "Si2–O3", "group": "OH", "length_ang": 1.631, "bond_order": 0.79, "charge": -0.91, "hydrogen_bonds_accepted": 0, "angle_from_the_leaving_atom": 117}, {"atoms": "Si2–O4", "group": "OH₂", "length_ang": 1.83, "bond_order": 0.45, "charge": -0.71, "hydrogen_bonds_accepted": 0, "angle_from_the_leaving_atom": 95}, {"atoms": "Si2–F7", "group": "F", "length_ang": 2.169, "bond_order": 0.21, "charge": -0.57, "hydrogen_bonds_accepted": 1, "angle_from_the_leaving_atom": 85}], "other_changing_bonds": [{"atoms": "O4–H16", "length_ang": 1.058, "bond_order": 0.59}, {"atoms": "F7–H25", "length_ang": 1.176, "bond_order": 0.37}, {"atoms": "O9–H16", "length_ang": 1.444, "bond_order": 0.24}, {"atoms": "O10–H25", "length_ang": 1.173, "bond_order": 0.45}]}, {"point": "intermediate 1", "what": "an adduct", "molecules": "Si₂CH₉O₃F + Cl⁻ + H₃O⁺ + 2 H₂O", "free_energy_at_25_C_kJ_per_mol": {"ωB97M-V": 24.6, "PBE0-D3(BJ)": 33.2, "r²SCAN-D4": 29.9, "LC-ωPBE-D3(BJ)": 32.6, "ωB97M-V in C-PCM": 25.1}, "energy_without_thermal_terms_by_ωB97M-V_kJ_per_mol": -51.6, "centre": "Si2", "centre's_charge": 1.83, "centre's_neighbours": [{"atoms": "Si2–O5", "group": "O(Si), which leaves", "length_ang": 1.658, "bond_order": 0.7, "charge": -1.02, "hydrogen_bonds_accepted": 0}, {"atoms": "Si2–C1", "group": "CH₃", "length_ang": 1.858, "bond_order": 0.8, "charge": -0.92, "angle_from_the_leaving_atom": 122}, {"atoms": "Si2–O3", "group": "OH₂", "length_ang": 1.961, "bond_order": 0.36, "charge": -0.72, "hydrogen_bonds_accepted": 0, "angle_from_the_leaving_atom": 84}, {"atoms": "Si2–O4", "group": "OH", "length_ang": 1.697, "bond_order": 0.66, "charge": -0.84, "hydrogen_bonds_accepted": 1, "angle_from_the_leaving_atom": 117}, {"atoms": "Si2–F7", "group": "F", "length_ang": 1.712, "bond_order": 0.5, "charge": -0.64, "hydrogen_bonds_accepted": 0, "angle_from_the_leaving_atom": 93}]}, {"point": "saddle 2", "what": "Between the two ends of its descents, H24 moves from O10 to O5.", "unstable_mode_per_cm": "433i", "that_mode_mostly_changes": ["O5–H24", "O10–H24"], "free_energy_at_25_C_kJ_per_mol": {"ωB97M-V": 55.4, "PBE0-D3(BJ)": 60.2, "r²SCAN-D4": 54.8, "LC-ωPBE-D3(BJ)": 57.7, "ωB97M-V in C-PCM": 56.1}, "energy_without_thermal_terms_by_ωB97M-V_kJ_per_mol": -6.8, "centre": "Si2", "centre's_charge": 1.84, "centre's_neighbours": [{"atoms": "Si2–O5", "group": "O(Si), which leaves", "length_ang": 1.88, "bond_order": 0.43, "charge": -0.94, "hydrogen_bonds_accepted": 1}, {"atoms": "Si2–C1", "group": "CH₃", "length_ang": 1.862, "bond_order": 0.79, "charge": -0.94, "angle_from_the_leaving_atom": 94}, {"atoms": "Si2–O3", "group": "OH₂", "length_ang": 1.75, "bond_order": 0.55, "charge": -0.72, "hydrogen_bonds_accepted": 0, "angle_from_the_leaving_atom": 84}, {"atoms": "Si2–O4", "group": "OH", "length_ang": 1.665, "bond_order": 0.74, "charge": -0.9, "hydrogen_bonds_accepted": 0, "angle_from_the_leaving_atom": 90}, {"atoms": "Si2–F7", "group": "F", "length_ang": 1.698, "bond_order": 0.51, "charge": -0.65, "hydrogen_bonds_accepted": 0, "angle_from_the_leaving_atom": 168}], "other_changing_bonds": [{"atoms": "O5–H24", "length_ang": 1.26, "bond_order": 0.37}, {"atoms": "O10–H24", "length_ang": 1.164, "bond_order": 0.46}]}, {"point": "intermediate 2", "what": "an adduct", "molecules": "Si₂CH₁₀O₃F⁺ + Cl⁻ + 3 H₂O", "free_energy_at_25_C_kJ_per_mol": {"ωB97M-V": 43.1, "PBE0-D3(BJ)": 51.6, "r²SCAN-D4": 47.9, "LC-ωPBE-D3(BJ)": 48.2, "ωB97M-V in C-PCM": 37.5}, "energy_without_thermal_terms_by_ωB97M-V_kJ_per_mol": -23.0, "centre": "Si2", "centre's_charge": 1.85, "centre's_neighbours": [{"atoms": "Si2–O5", "group": "OH(Si), which leaves", "length_ang": 1.937, "bond_order": 0.36, "charge": -0.86, "hydrogen_bonds_accepted": 0}, {"atoms": "Si2–C1", "group": "CH₃", "length_ang": 1.855, "bond_order": 0.8, "charge": -0.93, "angle_from_the_leaving_atom": 91}, {"atoms": "Si2–O3", "group": "OH₂", "length_ang": 1.73, "bond_order": 0.57, "charge": -0.73, "hydrogen_bonds_accepted": 0, "angle_from_the_leaving_atom": 84}, {"atoms": "Si2–O4", "group": "OH", "length_ang": 1.66, "bond_order": 0.74, "charge": -0.89, "hydrogen_bonds_accepted": 0, "angle_from_the_leaving_atom": 84}, {"atoms": "Si2–F7", "group": "F", "length_ang": 1.69, "bond_order": 0.53, "charge": -0.64, "hydrogen_bonds_accepted": 0, "angle_from_the_leaving_atom": 171}], "imaginary_modes_counted_as_real_per_cm": ["59i"]}, {"point": "saddle 3", "what": "Between the two ends of its descents, Si2–O5 breaks and H15 moves from O3 to O11.", "unstable_mode_per_cm": "412i", "that_mode_mostly_changes": ["O3–H15", "O11–H15"], "free_energy_at_25_C_kJ_per_mol": {"ωB97M-V": 51.4, "PBE0-D3(BJ)": 58.9, "r²SCAN-D4": 54.6, "LC-ωPBE-D3(BJ)": 57.8, "ωB97M-V in C-PCM": 50.5}, "energy_without_thermal_terms_by_ωB97M-V_kJ_per_mol": -16.0, "centre": "Si2", "centre's_charge": 1.85, "centre's_neighbours": [{"atoms": "Si2–O5", "group": "OH(Si), which leaves", "length_ang": 2.094, "bond_order": 0.27, "charge": -0.85, "hydrogen_bonds_accepted": 0}, {"atoms": "Si2–C1", "group": "CH₃", "length_ang": 1.852, "bond_order": 0.81, "charge": -0.93, "angle_from_the_leaving_atom": 86}, {"atoms": "Si2–O3", "group": "OH", "length_ang": 1.699, "bond_order": 0.62, "charge": -0.79, "hydrogen_bonds_accepted": 1, "angle_from_the_leaving_atom": 84}, {"atoms": "Si2–O4", "group": "OH", "length_ang": 1.656, "bond_order": 0.75, "charge": -0.89, "hydrogen_bonds_accepted": 0, "angle_from_the_leaving_atom": 80}, {"atoms": "Si2–F7", "group": "F", "length_ang": 1.676, "bond_order": 0.55, "charge": -0.63, "hydrogen_bonds_accepted": 0, "angle_from_the_leaving_atom": 174}], "other_changing_bonds": [{"atoms": "O3–H15", "length_ang": 1.223, "bond_order": 0.39}, {"atoms": "O11–H15", "length_ang": 1.19, "bond_order": 0.43}]}, {"point": "the products' complex", "molecules": "SiCH₅O₂F + SiH₄O + Cl⁻ + H₃O⁺ + 2 H₂O", "free_energy_at_25_C_kJ_per_mol": {"ωB97M-V": 1.7, "PBE0-D3(BJ)": 0.8, "r²SCAN-D4": 0.4, "LC-ωPBE-D3(BJ)": 8.9, "ωB97M-V in C-PCM": 0.9}, "energy_without_thermal_terms_by_ωB97M-V_kJ_per_mol": -66.7, "centre": "Si2", "centre's_charge": 1.9, "centre's_neighbours": [{"atoms": "Si2–O5", "group": "OH(Si), which leaves", "length_ang": 3.637, "bond_order": 0, "charge": -0.89, "hydrogen_bonds_accepted": 1}, {"atoms": "Si2–C1", "group": "CH₃", "length_ang": 1.832, "bond_order": 0.82, "charge": -0.95}, {"atoms": "Si2–O3", "group": "OH", "length_ang": 1.629, "bond_order": 0.8, "charge": -0.92, "hydrogen_bonds_accepted": 0}, {"atoms": "Si2–O4", "group": "OH", "length_ang": 1.649, "bond_order": 0.72, "charge": -0.89, "hydrogen_bonds_accepted": 1}, {"atoms": "Si2–F7", "group": "F", "length_ang": 1.623, "bond_order": 0.61, "charge": -0.59, "hydrogen_bonds_accepted": 0}]}], "barrier": {"at_25_C_kJ_per_mol": {"ωB97M-V": 57.8, "PBE0-D3(BJ)": 64.7, "r²SCAN-D4": 59.4, "LC-ωPBE-D3(BJ)": 63.7, "ωB97M-V in C-PCM": 59.8}, "range_over_the_methods_kJ_per_mol": 6.9, "that_range_as_percent_of_ωB97M-V's_barrier": 12, "by_ωB97M-V_it_runs": "from the separate reactants to saddle 1", "its_parts_by_ωB97M-V_kJ_per_mol": {"energy_in_a_vacuum": -40.2, "the_continuum": 35.0, "zero_point_energy": 9.2, "thermal_enthalpy": 0.7, "minus_T_times_entropy": 53.3}, "the_same_rise_by_the_structures'_B3LYP-D4_kJ_per_mol": 66.2}, "rates": [{"celsius": 25, "barrier_by_ωB97M-V_kJ_per_mol": 57.8, "log10_of_the_rate_per_second_with_1_mol_per_L_of_etchant_with_its_parts_together": {"ωB97M-V": 2.7, "PBE0-D3(BJ)": 1.5, "r²SCAN-D4": 2.4, "LC-ωPBE-D3(BJ)": 1.6, "ωB97M-V in C-PCM": 2.3}}, {"celsius": 80, "barrier_by_ωB97M-V_kJ_per_mol": 67.9, "log10_of_the_rate_per_second_with_1_mol_per_L_of_etchant_with_its_parts_together": {"ωB97M-V": 2.8, "PBE0-D3(BJ)": 1.8, "r²SCAN-D4": 2.6, "LC-ωPBE-D3(BJ)": 1.9, "ωB97M-V in C-PCM": 2.5}}], "another_path": {"mechanism": "associative: the centre takes a new group, and the bond breaks afterwards", "points": ["the reactants' complex", "saddle 1", "intermediate 1", {"point": "saddle 4", "what": "Between the two ends of its descents, H15 moves from O3 to O11 and H24 moves from O10 to O5.", "unstable_mode_per_cm": "539i", "that_mode_mostly_changes": ["O10–H24", "O5–H24"], "free_energy_at_25_C_kJ_per_mol": {"ωB97M-V": 49.9, "PBE0-D3(BJ)": 53.3, "r²SCAN-D4": 48.3, "LC-ωPBE-D3(BJ)": 51.5, "ωB97M-V in C-PCM": 49.0}, "energy_without_thermal_terms_by_ωB97M-V_kJ_per_mol": -10.5, "centre": "Si2", "centre's_charge": 1.83, "centre's_neighbours": [{"atoms": "Si2–O5", "group": "OH(Si), which leaves", "length_ang": 1.871, "bond_order": 0.41, "charge": -0.92, "hydrogen_bonds_accepted": 0}, {"atoms": "Si2–C1", "group": "CH₃", "length_ang": 1.864, "bond_order": 0.78, "charge": -0.93, "angle_from_the_leaving_atom": 92}, {"atoms": "Si2–O3", "group": "OH", "length_ang": 1.717, "bond_order": 0.62, "charge": -0.81, "hydrogen_bonds_accepted": 1, "angle_from_the_leaving_atom": 85}, {"atoms": "Si2–O4", "group": "OH", "length_ang": 1.672, "bond_order": 0.72, "charge": -0.9, "hydrogen_bonds_accepted": 0, "angle_from_the_leaving_atom": 86}, {"atoms": "Si2–F7", "group": "F", "length_ang": 1.725, "bond_order": 0.5, "charge": -0.66, "hydrogen_bonds_accepted": 0, "angle_from_the_leaving_atom": 172}], "other_changing_bonds": [{"atoms": "O3–H15", "length_ang": 1.366, "bond_order": 0.28}, {"atoms": "O5–H24", "length_ang": 1.198, "bond_order": 0.42}, {"atoms": "O10–H24", "length_ang": 1.216, "bond_order": 0.41}, {"atoms": "O11–H15", "length_ang": 1.088, "bond_order": 0.55}]}, {"point": "intermediate 3", "what": "an adduct", "molecules": "Si₂CH₉O₃F + Cl⁻ + H₃O⁺ + 2 H₂O", "free_energy_at_25_C_kJ_per_mol": {"ωB97M-V": 39.0, "PBE0-D3(BJ)": 45.9, "r²SCAN-D4": 43.1, "LC-ωPBE-D3(BJ)": 45.0, "ωB97M-V in C-PCM": 37.0}, "energy_without_thermal_terms_by_ωB97M-V_kJ_per_mol": -39.4, "centre": "Si2", "centre's_charge": 1.84, "centre's_neighbours": [{"atoms": "Si2–O5", "group": "OH(Si), which leaves", "length_ang": 1.999, "bond_order": 0.32, "charge": -0.85, "hydrogen_bonds_accepted": 0}, {"atoms": "Si2–C1", "group": "CH₃", "length_ang": 1.857, "bond_order": 0.8, "charge": -0.92, "angle_from_the_leaving_atom": 89}, {"atoms": "Si2–O3", "group": "OH", "length_ang": 1.688, "bond_order": 0.68, "charge": -0.85, "hydrogen_bonds_accepted": 1, "angle_from_the_leaving_atom": 83}, {"atoms": "Si2–O4", "group": "OH", "length_ang": 1.68, "bond_order": 0.69, "charge": -0.87, "hydrogen_bonds_accepted": 1, "angle_from_the_leaving_atom": 82}, {"atoms": "Si2–F7", "group": "F", "length_ang": 1.694, "bond_order": 0.53, "charge": -0.64, "hydrogen_bonds_accepted": 0, "angle_from_the_leaving_atom": 173}]}, {"point": "saddle 5", "what": "Between the two ends of its descents, Si2–O5 breaks.", "unstable_mode_per_cm": "124i", "that_mode_mostly_changes": ["Si2–O5"], "free_energy_at_25_C_kJ_per_mol": {"ωB97M-V": 44.1, "PBE0-D3(BJ)": 54.9, "r²SCAN-D4": 52.2, "LC-ωPBE-D3(BJ)": 54.6, "ωB97M-V in C-PCM": 43.5}, "energy_without_thermal_terms_by_ωB97M-V_kJ_per_mol": -30.9, "centre": "Si2", "centre's_charge": 1.87, "centre's_neighbours": [{"atoms": "Si2–O5", "group": "OH(Si), which leaves", "length_ang": 2.316, "bond_order": 0.18, "charge": -0.88, "hydrogen_bonds_accepted": 0}, {"atoms": "Si2–C1", "group": "CH₃", "length_ang": 1.844, "bond_order": 0.82, "charge": -0.93, "angle_from_the_leaving_atom": 83}, {"atoms": "Si2–O3", "group": "OH", "length_ang": 1.678, "bond_order": 0.68, "charge": -0.85, "hydrogen_bonds_accepted": 1, "angle_from_the_leaving_atom": 80}, {"atoms": "Si2–O4", "group": "OH", "length_ang": 1.651, "bond_order": 0.75, "charge": -0.89, "hydrogen_bonds_accepted": 0, "angle_from_the_leaving_atom": 78}, {"atoms": "Si2–F7", "group": "F", "length_ang": 1.662, "bond_order": 0.57, "charge": -0.62, "hydrogen_bonds_accepted": 0, "angle_from_the_leaving_atom": 174}]}, "the products' complex"], "barrier_at_25_C_kJ_per_mol": {"ωB97M-V": 57.8, "PBE0-D3(BJ)": 64.7, "r²SCAN-D4": 59.4, "LC-ωPBE-D3(BJ)": 63.7, "ωB97M-V in C-PCM": 59.8}}, "net_reaction": {"about": "That bond's reaction with the neutral reagent, between separate molecules in the continuum with no explicit water, each at 1 mol/L but for water, which is pure. Against eight measured equilibria, ωB97M-V's net reactions are 28 kJ/mol (109%) too favourable for the four in which HF replaces a borate's OH, and 6 (47%) off on average for the rest. Against the NBS tables (Wagman et al., J. Phys. Chem. Ref. Data 11, Suppl. 2, 1982), ωB97M-V in SMD hydrates a lone HF 14 kJ/mol (43%) too weakly, and a water 4 kJ/mol (16%) too strongly, which by itself makes the side with HF too high.", "smiles": "C[Si](O)(O)O[SiH3] + F >> C[Si](O)(O)F + O[SiH3]", "free_energy_at_25_C_kJ_per_mol": {"ωB97M-V": -34.7, "PBE0-D3(BJ)": -32.7, "r²SCAN-D4": -36.9, "LC-ωPBE-D3(BJ)": -32.0, "CCSD(T)": -32.4, "ωB97M-V in C-PCM": -31.3}, "energy_without_thermal_terms_by_ωB97M-V_kJ_per_mol": -27.6}, "other_saddles_or_held_points": {"about": "These are the structures' own B3LYP-D4 energies, with no thermal terms, above the reactants' complex. None is on the paths above.", "list": [{"between": ["intermediate 1", "an adduct"], "is_a_saddle": true, "energy_kJ_per_mol": 36.8, "changing_bonds_ang": ["O–H 1.22", "O–H 1.19"]}, {"between": ["intermediate 1", "an adduct"], "is_a_saddle": true, "energy_kJ_per_mol": 51.2, "changing_bonds_ang": ["O–H 1.21", "O–H 1.20"]}, {"between": ["the products' complex", "an adduct"], "is_a_saddle": true, "energy_kJ_per_mol": 51.5, "changing_bonds_ang": ["Si–O 1.91", "O–H 1.27", "O–H 1.16"]}, {"between": ["intermediate 3", "an adduct"], "is_a_saddle": true, "energy_kJ_per_mol": 52.7, "changing_bonds_ang": ["O–H 1.22", "O–H 1.20"]}, {"between": ["the reactants' complex", "an adduct"], "is_a_saddle": true, "energy_kJ_per_mol": 58.1, "changing_bonds_ang": ["Si–F 2.16", "F–H 1.20", "O–H 1.15"]}, {"between": ["the products' complex", "intermediate 1"], "is_a_saddle": true, "energy_kJ_per_mol": 63.4, "changing_bonds_ang": ["Si–O 1.92", "O–H 1.33", "O–H 1.22", "O–H 1.10", "O–H 1.20"]}, {"between": ["the reactants' complex", "an adduct"], "is_a_saddle": true, "energy_kJ_per_mol": 64.3, "changing_bonds_ang": ["Si–F 2.14", "F–H 1.20", "O–H 1.16"]}, {"between": ["the reactants' complex", "intermediate 3"], "is_a_saddle": true, "energy_kJ_per_mol": 72.2, "changing_bonds_ang": ["Si–F 1.88", "O–H 1.25", "F–H 1.41", "O–H 1.17", "O–H 1.02", "O–H 1.04", "O–H 1.57"]}]}, "starts_in_the_search": 10028, "series": ["Si–OSiH₃, with OH or CH₃ on the centre, in which what changes is the number of CH₃ groups on the centre", "Si(OH)₂R–OSiH₃, in which what changes is the group R on the centre", "Si(CH₃)(OH)₂–OSiH₃ with each etchant"], "structures_ang": {"the separate cluster": ["C -0.397 -0.706 -1.971", "Si 0.187 -0.639 -0.228", "O 1.637 -1.423 -0.179", "O -0.876 -1.294 0.856", "O 0.368 0.902 0.288", "Si 0.000 2.008 1.450", "H -0.552 -1.749 -2.290", "H -1.351 -0.166 -2.078", "H 0.341 -0.245 -2.646", "H 2.095 -1.509 0.671", "H -1.137 -2.221 0.750", "H 0.542 1.575 2.761", "H 0.614 3.298 1.059", "H -1.471 2.168 1.558"], "the reactants' complex": ["C -2.311 2.039 -0.325", "Si -0.843 0.953 -0.529", "O -0.984 -0.512 0.201", "O 0.511 1.642 0.155", "O -0.522 0.652 -2.096", "Si -0.739 -0.219 -3.474", "F 2.751 -1.800 -0.063", "Cl -1.663 -0.534 3.131", "O 2.377 0.297 1.364", "O 1.378 -0.469 3.540", "O 0.551 -2.593 -0.409", "H -3.192 1.589 -0.811", "H -2.130 3.025 -0.783", "H -2.539 2.188 0.742", "H -1.229 -0.543 1.172", "H 0.743 2.562 -0.047", "H -2.137 -0.077 -3.946", "H -0.449 -1.650 -3.215", "H 0.193 0.304 -4.500", "H 0.394 -2.823 -1.339", "H 1.571 0.149 4.263", "H 1.670 0.840 0.882", "H 2.559 -0.521 0.807", "H 0.385 -0.480 3.455", "H 1.966 -0.014 2.278", "H -0.065 -1.831 -0.201", "H 1.754 -2.176 -0.250"], "saddle 1": ["C -2.642 -0.130 1.561", "Si -1.217 0.007 0.398", "O -1.029 -1.063 -0.819", "O -1.960 1.254 -0.718", "O 0.076 0.919 0.796", "Si 1.411 0.979 1.759", "F -0.322 -1.476 1.702", "Cl 1.755 -2.049 -1.827", "O -0.549 1.906 -2.678", "O 1.377 -2.945 1.015", "O 1.931 1.095 -2.061", "H -3.397 0.648 1.373", "H -2.298 -0.047 2.601", "H -3.124 -1.114 1.445", "H -0.832 1.440 -3.480", "H -1.385 1.537 -1.559", "H 2.040 2.302 1.538", "H 2.374 -0.086 1.398", "H 1.032 0.850 3.186", "H -2.328 2.059 -0.315", "H 1.933 0.113 -1.978", "H 1.605 -2.684 0.069", "H 0.386 1.600 -2.500", "H 2.178 -2.787 1.546", "H 0.533 -2.214 1.371", "H 2.593 1.289 -2.742", "H -0.142 -1.405 -1.081"], "intermediate 1": ["C 1.906 -1.605 1.362", "Si 1.379 -0.406 0.043", "O -0.480 -0.864 0.465", "O 0.948 1.181 0.464", "O 0.983 -0.903 -1.488", "Si 1.690 -0.846 -2.973", "F 2.952 0.095 -0.413", "Cl -2.873 2.555 2.378", "O -1.285 2.274 -0.083", "O -2.242 0.211 -1.373", "O -1.352 -0.131 2.834", "H 2.982 -1.539 1.574", "H 1.351 -1.430 2.297", "H 1.677 -2.633 1.037", "H -1.144 -0.586 -0.210", "H 1.675 1.817 0.372", "H 2.939 -1.646 -3.007", "H 0.722 -1.419 -3.938", "H 1.995 0.552 -3.366", "H -0.373 1.865 0.176", "H -1.959 -0.776 3.229", "H -1.741 1.563 -0.638", "H -1.836 2.390 0.774", "H -2.006 0.132 -2.312", "H -3.196 0.034 -1.323", "H -0.834 -0.586 1.366", "H -1.878 0.703 2.754"], "saddle 2": ["C 1.483 2.197 -0.646", "Si 0.721 0.584 -1.177", "O -0.946 0.264 -0.751", "O 1.594 -0.587 -1.977", "O 1.082 -0.275 0.456", "Si 1.590 0.277 1.945", "F 0.118 1.154 -2.659", "Cl -1.697 -3.208 2.192", "O -3.021 0.838 -2.160", "O 0.541 -2.634 0.336", "O -1.857 -0.194 1.561", "H 1.650 2.852 -1.513", "H 2.449 2.055 -0.136", "H 0.813 2.728 0.049", "H -1.289 0.043 0.204", "H 2.124 -1.170 -1.415", "H 1.372 -0.833 2.901", "H 3.031 0.619 1.901", "H 0.815 1.467 2.356", "H -1.859 -1.159 1.793", "H -0.201 -2.874 0.989", "H -2.982 1.714 -2.578", "H -3.146 0.217 -2.897", "H 0.805 -1.504 0.421", "H 1.320 -3.167 0.576", "H -1.722 0.515 -1.363", "H -2.787 0.080 1.593"], "intermediate 2": ["C 1.535 -0.581 -1.869", "Si 0.737 0.822 -0.955", "O -0.919 0.647 -0.486", "O 1.594 2.075 -0.282", "O 1.098 -0.050 0.737", "Si 1.545 0.688 2.192", "F 0.225 1.706 -2.300", "Cl -1.989 -3.231 1.641", "O -2.948 1.358 -1.877", "O 0.890 -2.559 0.859", "O -1.838 -0.179 1.678", "H 1.707 -0.324 -2.924", "H 0.879 -1.466 -1.837", "H 2.493 -0.865 -1.408", "H -1.284 0.275 0.432", "H 1.578 2.906 -0.778", "H 1.384 -0.370 3.214", "H 2.956 1.121 2.135", "H 0.645 1.822 2.474", "H -2.740 0.163 1.789", "H 1.072 -2.949 -0.011", "H -3.038 0.838 -2.693", "H -2.914 2.282 -2.173", "H 0.989 -1.088 0.763", "H -0.041 -2.830 1.084", "H -1.688 0.958 -1.087", "H -1.928 -1.172 1.682"], "saddle 3": ["C 1.513 0.158 -1.686", "Si 0.530 1.407 -0.737", "O -1.108 1.069 -0.440", "O 1.221 2.512 0.284", "O 0.868 0.201 0.940", "Si 1.536 0.678 2.408", "F 0.195 2.488 -1.974", "Cl -2.685 0.091 -2.745", "O -1.226 -2.487 -1.700", "O -0.511 -2.041 0.836", "O -2.195 -0.102 1.363", "H 1.524 0.387 -2.762", "H 1.098 -0.852 -1.544", "H 2.551 0.141 -1.318", "H -1.636 0.520 0.517", "H 1.273 3.419 -0.050", "H 1.524 -0.540 3.253", "H 2.926 1.134 2.203", "H 0.715 1.728 3.045", "H -2.060 0.319 2.229", "H -0.750 -2.272 -0.108", "H -1.683 -1.682 -2.049", "H -0.444 -2.588 -2.264", "H 0.454 -0.713 0.898", "H -0.274 -2.865 1.288", "H -1.673 0.855 -1.254", "H -1.683 -0.963 1.368"], "the products' complex": ["C -2.064 -1.675 2.637", "Si -0.509 -1.818 1.679", "O -0.762 -2.658 0.306", "O 0.239 -0.379 1.375", "O -1.025 1.176 -0.322", "Si -1.506 2.750 -0.098", "F 0.610 -2.594 2.561", "Cl 1.465 -2.396 -1.858", "O 2.319 1.746 -1.339", "O 0.253 0.430 -2.546", "O 2.499 -0.331 0.073", "H -2.794 -1.062 2.084", "H -1.877 -1.197 3.611", "H -2.507 -2.668 2.811", "H 2.286 -1.066 -0.588", "H -0.260 0.260 0.783", "H -2.601 3.099 -1.037", "H -1.984 2.833 1.300", "H -0.374 3.686 -0.309", "H -0.165 0.500 -3.418", "H -0.077 -2.631 -0.407", "H 1.615 1.425 -1.954", "H 3.101 1.913 -1.890", "H 1.686 -0.305 0.681", "H 0.562 -0.503 -2.460", "H 2.489 0.559 -0.485", "H -0.619 0.906 -1.192"], "saddle 4": ["C 1.069 0.163 -2.399", "Si -0.007 1.337 -1.431", "O -1.638 0.893 -1.125", "O 0.623 2.700 -0.695", "O 0.362 0.458 0.179", "Si 0.791 1.144 1.641", "F -0.547 2.237 -2.799", "Cl -2.551 -2.632 1.319", "O 2.152 -2.864 1.660", "O 0.183 -1.949 0.126", "O -2.673 0.287 1.015", "H 2.012 -0.040 -1.871", "H 1.297 0.551 -3.403", "H 0.550 -0.802 -2.521", "H -2.221 0.552 0.062", "H 0.531 3.517 -1.206", "H 2.154 1.715 1.593", "H -0.186 2.170 2.066", "H 0.775 0.023 2.613", "H -3.603 0.575 1.013", "H -0.682 -2.227 0.535", "H 2.957 -3.066 1.157", "H 2.417 -2.163 2.278", "H 0.263 -0.736 0.154", "H 0.916 -2.323 0.696", "H -2.277 1.214 -1.780", "H -2.668 -0.734 1.123"], "intermediate 3": ["C 2.132 -0.046 -1.990", "Si 0.394 0.434 -1.545", "O -0.792 -0.761 -1.430", "O 0.048 1.905 -0.812", "O 0.778 -0.103 0.342", "Si 1.392 0.858 1.581", "F -0.112 0.940 -3.080", "Cl -1.710 -2.239 2.841", "O -2.250 1.884 0.778", "O 0.690 -2.590 0.926", "O -2.520 -0.629 0.499", "H 2.329 0.073 -3.065", "H 2.318 -1.094 -1.709", "H 2.853 0.571 -1.431", "H -1.833 -0.776 -0.238", "H -0.103 2.635 -1.432", "H 2.455 1.726 1.034", "H 0.318 1.665 2.193", "H 1.950 -0.084 2.577", "H -2.233 -1.161 1.321", "H 0.413 -3.135 0.171", "H -2.028 2.167 1.680", "H -1.421 2.002 0.257", "H 0.754 -1.116 0.520", "H -0.076 -2.608 1.555", "H -1.283 -0.903 -2.255", "H -2.463 0.385 0.712"], "saddle 5": ["C 1.218 0.114 -2.289", "Si 0.385 1.554 -1.494", "O -1.152 1.296 -0.872", "O 1.289 2.679 -0.694", "O 0.934 0.437 0.459", "Si 1.308 1.236 1.868", "F -0.085 2.477 -2.794", "Cl -1.091 -3.091 -1.685", "O -1.474 -1.592 2.329", "O 0.782 -2.186 0.683", "O -2.214 -0.896 -0.066", "H 1.251 0.246 -3.382", "H 0.669 -0.814 -2.068", "H 2.245 -0.001 -1.915", "H -1.754 -0.026 -0.350", "H 1.241 3.585 -1.037", "H 1.239 0.244 2.971", "H 2.675 1.804 1.822", "H 0.323 2.311 2.118", "H -1.852 -1.650 -0.659", "H 0.306 -2.543 -0.103", "H -1.335 -0.875 2.970", "H -2.086 -2.211 2.761", "H 0.886 -0.568 0.484", "H 0.103 -2.190 1.387", "H -1.859 1.774 -1.337", "H -1.951 -1.114 0.891"]}, "run_times": ["search by a learned potential (OrbMol-v2) plus a model of solvation (27 atoms): 824 s on 32 vCPUs (AMD EPYC).", "convergence of saddles, with the descents to their ends, by B3LYP-D4 in C-PCM water, in PySCF, 14 runs (27 atoms): 367 to 2,947 s each on 8 vCPUs (AMD EPYC, Intel Xeon).", "relaxation of the lowest candidates by B3LYP-D4 in C-PCM water, in PySCF, 6 runs (27 atoms): 124 to 575 s each on 8 vCPUs (AMD EPYC, Intel Xeon).", "vibrations by B3LYP-D4 in C-PCM water, in PySCF, 10 runs (27 atoms): 650 to 1,112 s each on 16 vCPUs (AMD EPYC, Intel Xeon).", "def2-TZVPD single points in PySCF, in four functionals in SMD water, and in ωB97M-V also in C-PCM and a vacuum, 20 runs (2 to 27 atoms): 11 to 1,381 s each on 4 vCPUs (AMD EPYC, Intel Xeon).", "search by a learned potential (OrbMol-v2) plus a model of solvation, 4 runs (13 to 14 atoms): 100 to 255 s each on 16 vCPUs (AMD EPYC, Intel Xeon).", "relaxation of the lowest candidates by B3LYP-D4 in C-PCM water, in PySCF, 10 runs (2 to 14 atoms): 12 to 258 s each on 4 vCPUs (AMD EPYC).", "vibrations by B3LYP-D4 in C-PCM water, in PySCF, 6 runs (2 to 14 atoms): 7 to 393 s each on 4 vCPUs (AMD EPYC, Intel Xeon).", "search by a learned potential (OrbMol-v2) plus a model of solvation, 3 runs (2 to 10 atoms): 11 to 195 s each on 4 vCPUs (AMD EPYC)."]}